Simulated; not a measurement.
{"formula": "BiAlSCl4", "space_group": "I-4", "property": "effective masses", "method": {"name": "r²SCAN+rVV10 without spin–orbit coupling or phonons, as the bare bands' conductivity masses, averaged over each edge's carriers at 300 K", "program": "The DFT code and BoltzTraP2 26.3.1"}, "notes": ["A carrier's mass is the harmonic mean over directions.", "The distance to the next band is the least at one k-point, among the states within 0.1 eV of the edge.", "A density-of-states mass gives the effective density of states at 300 K, and can lie under the conductivity mass where a band isn't parabolic.", "Spin–orbit coupling on its heavy atoms can change the masses markedly.", "Spin–orbit coupling splits a degenerate valence top, and can make the holes' density-of-states mass lighter.", "Coordinates of k are in the reciprocal axes of the conventional cell.", "The remaining notes are on the crystal's structure and ground state.", "Without spin–orbit coupling, the gap in r²SCAN+rVV10 of a compound of Pb, Bi or Po can be far wider than the real one, as it is in PbTe and Bi₂Te₃.", "With spin–orbit coupling a gap in r²SCAN+rVV10 is usually too narrow, so it needn't be nearer the real one than the gap without."], "values": {"electron_mass_mₑ": 3.1, "electron_masses_by_direction_mₑ": {"in the ab plane": 2.2, "along c": 15}, "electron_density_of_states_mass_mₑ": 8.2, "effective_density_of_conduction_states_at_300_K_per_cm3": 5.9e+20, "conduction_bottom_at": "zone-boundary point k = (0.5, 0, 0.5)", "distance_to_the_next_conduction_band_eV": 0.02, "hole_mass_mₑ": 28, "hole_masses_by_direction_mₑ": {"in the ab plane": 43, "along c": 17}, "hole_density_of_states_mass_mₑ": 16, "effective_density_of_valence_states_at_300_K_per_cm3": 1.6e+21, "valence_top_at": "Γ", "distance_to_the_next_valence_band_eV": 0.0}, "structure": {"cell": {"a": 11.78, "c": 11.016}, "sites": [["Bi", "8g", 0.0621, 0.1557, 0.1186], ["Al", "8g", 0.0712, 0.3036, 0.4649], ["S", "8g", 0.055, 0.141, 0.8741], ["Cl", "8g", 0.052, 0.1352, 0.3868], ["Cl", "8g", 0.0886, 0.6321, 0.5211], ["Cl", "8g", 0.106, 0.6537, 0.1809], ["Cl", "8g", 0.1807, 0.3027, 0.6213]], "relaxed_in": "r²SCAN+rVV10", "starting_structure": "a measured one from the Crystallography Open Database"}, "ground_state": {"method": "r²SCAN+rVV10", "program": "dft", "energy_above_hull_meV_per_atom": 6, "magnetic_order": "none"}, "notes_on_the_results": {"notes": ["Two bands meet at the valence top, to within 5 meV."], "on_the_method": {"known_error": "We have no test on crystals of molecules or on bands as narrow as its electrons' and holes', whose masses depend strongly on the functional, and whose real carriers often hop as small polarons."}}, "run_times": {"this_property": ["r²SCAN+rVV10 single point with band energies, 5 runs (28 atoms, 16 k-points): from 9 s (bands at 14 k-points) to 4.0 min (bands at 320 k-points) on 16 vCPUs (Intel Xeon), summing to 11 min.", "BoltzTraP2, band interpolation and Boltzmann transport (28 atoms, 9 bands, 350 irreducible k-points): 4 s on 4 vCPUs (Intel Xeon).", "Together these used 2.9 vCPU-hours."]}}